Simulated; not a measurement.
{"formula": "InHf3F15", "space_group": "R-3c", "property": "refractive index and optical absorption", "method": {"name": "r²SCAN by independent particles, moved to HSE06's gap, without excitons, local fields, phonons or spin–orbit coupling", "program": "dft", "known_error": "In our tests on 54 crystals with direct gaps over 1.2 eV, it missed the refractive index measured below the gap by 3% on average, while Abbe numbers were about a quarter too high, and absorption near the edge was often only half the measured."}, "notes": ["The onsets rest on HSE06's gap, which is too narrow in such halides, and leave out excitons, which lower a real edge and so take back part of that error. In our tests on five, that gap lay from 1.5 eV under the measured edge of absorption to 0.3 above it.", "The remaining notes are on the crystal's structure and ground state.", "The gap of a halide in r²SCAN is typically 25 to 35% too narrow, by our tests."], "values": {"refractive_index_at_long_wavelengths": 1.56, "electronic_permittivity": 2.45, "refractive_index_at_589_nm": 1.57, "birefringence_at_long_wavelengths": 0.001, "birefringence_at_589_nm": 0.001, "abbe_number": 89, "onset_of_direct_absorption_at_1_per_μm_eV": 8.72, "onset_above_band_gap_eV": 0.16, "onset_of_direct_absorption_at_10_per_μm_eV": 8.86, "direct_absorption_at_589_nm_per_μm": 0, "efficiency_of_an_ideal_solar_cell_0.5_μm_thick_by_direct_absorption_percent": 0.0}, "structure": {"cell": {"a": 12.065, "c": 11.078}, "sites": [["In", "6a", 0, 0, 0.25], ["Hf", "18e", 0.4302, 0, 0.25], ["F", "18e", 0.7125, 0, 0.25], ["F", "36f", 0.0505, 0.4746, 0.6239], ["F", "36f", 0.0764, 0.1594, 0.1382]], "relaxed_in": "r²SCAN", "starting_structure": "a guess, made by putting other elements into another crystal's structure, and relaxing or resizing it with learned potentials"}, "ground_state": {"method": "r²SCAN", "program": "dft", "energy_above_hull_meV_per_atom": 0, "magnetic_order": "none"}, "notes_on_the_results": {"notes": ["Every transition is moved up by 1.52 eV, which makes the least direct gap 8.55 eV, as in HSE06. That is also its band gap.", "The transition across r²SCAN's least direct gap, at Γ, is forbidden or nearly so: its Kane energy 2|p|²/m is under 0.01 eV. The first transition at that point whose mean Kane energy is 1 eV or more lies 0.39 eV higher.", "The polarisations' onsets lie close together: their spread, from where one reaches 1 per μm to where all do, is 0.08 eV.", "Up to 16 eV, the mean ε₂, smoothed by 0.1 eV, has peaks of 1.3 at 9.2 eV, 3.5 at 11.7 eV and 3.4 at 13.0 eV."]}, "run_times": {"this_property": ["HSE06 single point with band energies (38 atoms, 3×3×3 k-mesh, bands at 3 k-points): 50 s on 32 vCPUs (AMD EPYC).", "r²SCAN single point with independent-particle optics (38 atoms, 54 k-points, 344 bands, k·p interpolation between the k-points): 3.4 min on 4 vCPUs (AMD EPYC).", "r²SCAN single point with independent-particle optics (38 atoms, 54 k-points, 1 k-point for the optics, 109 empty bands): 75 s on 4 vCPUs (AMD EPYC).", "Together these used 45 vCPU-minutes."]}}